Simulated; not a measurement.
{"formula": "CuTaF6", "space_group": "R-3", "property": "dielectric response", "method": {"name": "r²SCAN perturbation theory, at 0 K", "program": "our DFT code", "known_error": "In our tests against measurements, in r²SCAN, electronic permittivities under 5, in transition metals' compounds, were typically 10% off (4 crystals), and static ones under 20 were 4% off (85, mostly measured at room temperature)."}, "notes": ["In our tests on crystals that have gaps under 1.5 eV and no Pb or Bi, the electronic permittivity was up to 40% off.", "Our six compounds of Cu had electronic permittivities 15 to 38% too high.", "The indices and the reflectance, at normal incidence, hold well below the gap and above the vibrations, and the polarisability is by Clausius and Mossotti's relation. A single permittivity is a mean over directions, and the single index and the reflectance follow from the mean electronic permittivity. The principal indices are listed lowest first, and the birefringence is their spread.", "Tensors have x along a and y in the plane of a and b, and a Born tensor is that of the atom at its site's listed position, with a row for each direction of the field.", "The listed frequencies are harmonic, at Γ and transverse, with each degenerate set given once. Stability away from Γ wasn't calculated.", "The values leave out spin–orbit coupling.", "The remaining notes are on the crystal's structure and ground state.", "r²SCAN puts Cu's and Ag's filled d levels too high, so such a compound's gap is typically 1 to 2 eV too narrow, and can close."], "caution": "Some of these results are doubtful; see the notes after them.", "structure": {"cell": {"a": 5.181, "c": 14.445}, "sites": [["Cu", "3a", 0, 0, 0], ["Ta", "3b", 0, 0, 0.5], ["F", "18f", 0.0219, 0.3772, 0.2438]], "relaxed_in": "r²SCAN", "starting_structure": "a calculated one from the Alexandria database"}, "values": {"static_permittivity": 8.12, "electronic_permittivity": 3.89, "ionic_permittivity": 4.23, "refractive_index": 1.97, "principal_refractive_indices": [1.936, 1.936, 2.044], "birefringence": 0.108, "reflectance_below_the_gap": 0.107, "electronic_polarisability_Å3_per_formula_unit": 13.1, "static_permittivity_tensor": [[7.8, 0, 0], [0, 7.8, 0], [0, 0, 8.76]], "electronic_permittivity_tensor": [[3.75, 0, 0], [0, 3.75, 0], [0, 0, 4.18]], "born_charges_e": [{"site": "Cu", "mean": 1.04, "tensor": [[1.02, -0.14, 0], [0.14, 1.02, 0], [0, 0, 1.09]]}, {"site": "Ta", "mean": 5.96, "tensor": [[5.89, 0.16, 0], [-0.16, 5.89, 0], [0, 0, 6.09]]}, {"site": "F", "mean": -1.17, "tensor": [[-1.13, -0.49, 0.55], [-0.48, -1.17, 0.59], [0.56, 0.54, -1.2]]}], "infrared_active_frequencies_cm-1": [96, 102, 133, 182, 217, 226, 541, 553], "permittivity_that_each_adds": [0.97, 0.59, 0.35, 0.6, 0.01, 0.75, 0.62, 0.33], "other_optical_frequencies_cm-1": [83, 158, 263, 272, 543, 644], "highest_polar_longitudinal_frequency_cm-1": 618}, "ground_state": {"method": "r²SCAN", "program": "our DFT code", "energy_above_hull_meV_per_atom": 55, "magnetic_order": "none"}, "repeats": [{"of": "the dielectric response", "report": ["VASP calculated the response to a field from finite fields, and the vibrations at Γ from displacements in r²SCAN, for the crystal as our DFT code relaxed it.", "Electronic permittivity ε∞, with the ions held: 3.74 in the plane of a and b and 4.18 along c, with a mean of 3.89. Well below the gap and above the vibrations, the mean gives a refractive index of 1.972, and the birefringence is 0.110, with the higher index for a field along c.", "Born charges in e, as means over directions: Cu +1.05, Ta +5.96, F −1.17 (principal values −2.25, −0.66 and −0.60).", "Static permittivity, with the ions free and the cell held: 7.74 in the plane of a and b and 8.70 along c, with a mean of 8.06. Of the 4.17 that the ions add to the mean, 0.97 comes from the vibration at 95 cm⁻¹ (kinetic energy 51% Cu and 45% F), 0.74 from that at 225 cm⁻¹ (71% F and 20% Ta) and 0.60 from that at 554 cm⁻¹ (86% F and 14% Ta). The polar vibrations' mean frequency, weighted by what each adds and taken over inverse squares, is 137 cm⁻¹.", "Optical vibrations at Γ, without the longitudinal shift, in cm⁻¹: 81 (×2), 95* (×2), 101*, 132* (×2), 155, 181*, 217*, 225* (×2), 262 (×2), 271, 552 (×2), 554* (×2), 565*, 654. Those marked * are infrared-active. The lowest one's kinetic energy is 100% F, and the highest one's 100% F. With the field that a long polar wave brings, the polar vibrations reach 629 cm⁻¹ at most, so the highest frequency is still the 654 of one that isn't polar.", "Ta moves in a soft vibration here.", "VASP's response to a field is on a fixed k-mesh, and unlike our DFT code's has no test of its own error. We set its finite fields up to 2.5 times as strong as those from which VASP warns of tunnelling."]}], "notes_on_the_results": {"notes": ["The least direct gap is only 1.40 eV in r²SCAN, whose gaps are usually too narrow, so the electronic permittivity and the figures that grow with it may be too large. In our tests r²SCAN's ε∞ was 7% above measurement in GaAs, but 29% in Cu₂O, whose band edge has d states.", "Of the 4.23 that the ions add to the mean permittivity, 0.97 comes from the vibration at 96 cm⁻¹ (kinetic energy 52% Cu and 44% F), 0.75 from that at 226 cm⁻¹ (71% F and 20% Ta) and 0.62 from that at 541 cm⁻¹ (86% F and 14% Ta). The polar vibrations' mean frequency, weighted by what each adds and taken over inverse squares, is 139 cm⁻¹.", "The lowest optical vibration's kinetic energy is 100% F, and the highest one's 100% F.", "The structure's symmetry forbids piezoelectricity."]}, "run_times": {"this_property": ["Our DFT code, r²SCAN DFPT Γ-point phonons, permittivity and Born charges with their ground state (8 atoms, 6×6×6 k-mesh, further k-points of its own for the field's response): 36 s on 16 vCPUs (Intel Xeon)."]}}